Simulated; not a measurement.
{"material": "amorphous SiO₂/largely crystalline HfO₂ with an oxide layer of 75% Ca and 25% Zr", "family": "dipole layers between amorphous silica and largely crystalline hafnia", "design": {"dopant": "Ca", "codopant": "Zr", "share": 25}, "added_cations_1e14_per_cm2": {"Ca": 5.44, "Zr": 1.81}, "method": "Learned potentials made this structure. NEP89 quenched the two films, and PET-MAD relaxed them, and then, with every mass set to 25 u, melted the middle of the stack at 5000 K, held it at 3200 K for 4.5 ps, cooled it to 1400 K in 9 ps and then to 100 K, and relaxed it. r²SCAN at 500 eV (PAW, Γ point, dipole correction) then relaxed it for up to 12 steps, towards 0.12 eV/Å. Atoms tagged 0 stayed where the potentials put them, and those tagged 2 moved as one body. The undoped stacks' and crystalline oxides' values were calculated beforehand in the DFT code, with the same PAW files. A threshold shift is the vacuum step of a blank, which is the same stack with a layer of HfO₂, less this stack's.", "check_against_measurements": "This method missed its check: for six elements, differences between mean shifts were 0.32 V off, where 0.25 was allowed and predicting no change gives 0.44. That supports a large change's direction, and not its size. The other quantities are unchecked. No measured shift was compared for Ca. No measured shift was compared for Zr.", "limits": "There is no silicon channel, gate metal or fixed charge, and the layer was put at the interface by hand. The potentials have no explicit long-range electrostatics. PET-MAD's energies favour large dipoles more than r²SCAN's do, so it probably exaggerates differences between layers. The slab's free faces can set its gap. The melt's height is fixed by an assumed volume for each oxide, which the added thickness mostly repeats.", "note": "This is one small glass. Its step scatters from glass to glass by 0.6 to 1.2 V, depending on the layer, so only the mean of many is a prediction. A state's shares are as the DFT code divides it among the atoms, and another division would give other shares.", "zero_of_the_shifts": "The blank only adds HfO₂ to HfO₂, which should shift nothing, yet its vacuum step lies 0.26 ± 0.05 V from that of the stack with no layer, for an unknown cause. So the zero of these shifts is unsure by about that much, and those from the blank were mostly more negative than the measured ones.", "threshold_shift_of_all_cells_V": {"mean": -0.646, "standard_error": 0.07, "cells": 127, "mean_from_the_stack_with_no_layer": -0.382}, "r2SCAN": {"vacuum_step_hafnia_less_silica_eV": -1.034, "slab_gap_eV": 4.13, "highest_filled_state_shares": {"O": 0.95, "Si": 0.01, "Hf": 0.03, "Ca": 0.01, "Zr": 0.0}, "lowest_empty_state_shares": {"O": 0.39, "Si": 0.0, "Hf": 0.6, "Ca": 0.0, "Zr": 0.0}, "threshold_shift_V": -0.255, "largest_force_left_eV_per_angstrom": 0.453, "dopants": {"Ca": {"effective_coordination_number": 4.09, "oxygen_bond_angstrom": 2.329, "share_of_its_oxygens_on_Si": 0.53, "share_of_its_oxygens_on_Hf": 0.53}, "Zr": {"effective_coordination_number": 5.65, "oxygen_bond_angstrom": 2.106, "share_of_its_oxygens_on_Si": 0.0, "share_of_its_oxygens_on_Hf": 0.92}}, "Si_O_Si_bridges": 45, "oxygens_on_one_Si": 7, "O_O_bonds": 0}, "structure_from_the_learned_potentials": {"cell_angstrom": [10.5, 10.5, 29.0], "elements": "O O O Si O Si Si Si Si O O O Si O O Si O O Si O Si O O Si O Si O Si O Si O O O O O Si O O Si O Si O O O O O O Si O O O O O O O Si O Si Si Si Si O Si O O O O O Si O O O O Hf O Hf Hf O O O O O O O O O Hf Hf O O O Hf O Hf O O O O Hf O Hf O O O Hf O Hf Hf O O O O Hf Hf Hf O Hf Hf O Hf O O O Hf Hf Hf O O O Hf O Hf O O O O O O O O Hf O O O O Ca Ca Ca O O O Zr Zr O O Ca Ca O Ca O O O", "tags": "101001111001011111000011000010001111110101010010000100011110101101010100221221221222211121211122222122112111212212211112111122121221112121111222111111111111111111", "positions_angstrom": [[3.103, 1.449, 15.849], [8.64, 5.703, 7.688], [2.476, 9.894, 9.306], [5.654, 4.928, 6.878], [6.681, 10.021, 8.987], [6.096, 1.004, 9.334], [0.728, 4.275, 13.241], [2.263, 6.9, 11.319], [1.522, 4.78, 9.388], [6.353, 4.644, 8.324], [8.553, 8.902, 7.569], [0.908, 2.813, 12.422], [1.719, 0.686, 8.669], [9.398, 2.007, 10.854], [7.943, 6.152, 12.032], [9.315, 10.088, 11.661], [5.008, 0.688, 10.578], [0.248, 10.279, 12.272], [2.967, 1.622, 6.1], [2.766, 3.223, 5.788], [8.082, 9.222, 9.067], [2.188, 3.916, 8.157], [7.855, 7.791, 9.84], [0.407, 2.456, 10.912], [8.873, 7.211, 5.54], [7.969, 4.474, 8.534], [9.904, 9.843, 5.528], [2.728, 4.519, 6.742], [10.326, 5.137, 12.102], [0.227, 0.651, 6.07], [0.451, 7.987, 6.91], [4.494, 1.259, 5.606], [8.213, 3.541, 12.395], [9.151, 9.995, 10.019], [8.45, 4.623, 10.047], [2.559, 8.314, 9.491], [1.408, 1.404, 10.108], [6.121, 7.936, 11.746], [8.563, 2.838, 6.147], [6.277, 2.116, 12.449], [8.208, 5.837, 6.117], [7.132, 1.99, 10.078], [2.876, 1.287, 7.694], [5.85, 10.16, 13.146], [8.455, 3.114, 7.76], [5.592, 3.574, 6.012], [1.999, 7.118, 12.846], [9.53, 8.482, 6.356], [0.432, 0.506, 7.685], [6.58, 5.996, 6.07], [1.726, 0.815, 5.407], [1.25, 7.88, 10.404], [4.114, 5.325, 7.004], [0.811, 6.047, 8.696], [7.326, 1.817, 5.731], [7.674, 7.62, 11.441], [3.752, 1.026, 12.926], [5.197, 0.938, 12.239], [5.628, 8.53, 13.146], [1.43, 6.865, 7.444], [7.834, 2.067, 11.6], [1.761, 5.754, 6.293], [8.803, 4.86, 11.61], [0.474, 3.753, 9.965], [8.563, 4.352, 5.461], [2.411, 5.421, 10.609], [5.712, 1.647, 7.845], [3.57, 7.818, 10.674], [5.797, 2.002, 6.274], [8.654, 8.664, 12.233], [2.737, 7.598, 8.074], [9.898, 2.016, 5.766], [8.193, 3.066, 21.779], [9.667, 10.065, 23.164], [6.829, 1.352, 19.883], [9.669, 3.065, 23.164], [1.83, 8.315, 22.061], [6.822, 8.244, 19.929], [0.463, 4.813, 23.531], [2.943, 6.565, 21.776], [2.565, 5.18, 16.115], [5.664, 6.567, 21.582], [8.522, 1.316, 23.592], [3.27, 4.815, 23.59], [8.191, 6.568, 21.78], [6.649, 3.046, 17.854], [0.296, 2.856, 19.408], [3.075, 6.6, 14.577], [0.462, 8.316, 23.534], [1.736, 10.042, 17.856], [5.662, 10.065, 21.583], [2.972, 1.313, 17.78], [1.375, 6.713, 17.892], [8.046, 8.191, 18.156], [0.416, 3.064, 21.576], [5.711, 1.315, 23.539], [2.945, 3.065, 21.776], [8.522, 8.317, 23.593], [4.416, 3.064, 23.166], [6.669, 8.039, 14.318], [7.08, 1.316, 22.068], [3.269, 1.316, 23.589], [2.232, 4.747, 13.6], [9.665, 8.584, 19.248], [7.081, 4.816, 22.066], [1.594, 8.297, 19.99], [5.269, 6.584, 19.526], [5.487, 10.073, 19.334], [0.414, 10.064, 21.577], [6.794, 4.878, 19.844], [0.414, 6.566, 21.577], [8.523, 4.818, 23.591], [2.718, 4.768, 18.081], [7.078, 8.317, 22.069], [1.832, 4.814, 22.061], [1.604, 1.31, 19.957], [0.292, 6.762, 19.493], [0.579, 10.053, 19.456], [4.313, 8.412, 19.458], [4.414, 10.065, 23.167], [2.034, 7.944, 15.667], [4.191, 4.746, 19.794], [1.217, 4.809, 19.779], [5.314, 3.056, 19.435], [1.831, 1.316, 22.06], [9.667, 6.566, 23.164], [4.022, 3.214, 17.756], [5.711, 4.815, 23.536], [1.51, 2.932, 17.893], [4.414, 6.564, 23.166], [5.666, 3.064, 21.582], [6.144, 6.638, 15.679], [4.538, 7.818, 16.092], [8.686, 8.176, 16.281], [3.269, 8.315, 23.588], [9.172, 6.245, 18.357], [0.462, 1.316, 23.532], [4.892, 5.535, 14.673], [9.166, 3.418, 18.35], [4.106, 8.286, 13.536], [7.754, 4.809, 18.019], [2.942, 10.066, 21.776], [8.191, 10.066, 21.78], [5.71, 8.315, 23.541], [4.307, 1.276, 19.447], [0.04, 6.558, 16.046], [3.905, 10.089, 15.056], [3.542, 3.438, 14.963], [7.102, 10.025, 17.973], [7.564, 5.106, 16.011], [8.268, 1.314, 16.004], [3.09, 8.233, 17.555], [7.994, 1.466, 17.97], [10.302, 4.312, 14.568], [6.547, 6.684, 17.814], [2.302, 10.177, 11.824], [8.189, 9.817, 14.718], [8.237, 0.629, 12.395], [8.34, 3.31, 14.788], [9.711, 1.022, 19.01], [3.887, 6.419, 18.074], [4.277, 10.096, 17.509]]}, "structure_after_r2SCAN": {"cell_angstrom": [10.5, 10.5, 29.0], "elements": "O O O Si O Si Si Si Si O O O Si O O Si O O Si O Si O O Si O Si O Si O Si O O O O O Si O O Si O Si O O O O O O Si O O O O O O O Si O Si Si Si Si O Si O O O O O Si O O O O Hf O Hf Hf O O O O O O O O O Hf Hf O O O Hf O Hf O O O O Hf O Hf O O O Hf O Hf Hf O O O O Hf Hf Hf O Hf Hf O Hf O O O Hf Hf Hf O O O Hf O Hf O O O O O O O O Hf O O O O Ca Ca Ca O O O Zr Zr O O Ca Ca O Ca O O O", "tags": "101001111001011111000011000010001111110101010010000100011110101101010100221221221222211121211122222122112111212212211112111122121221112121111222111111111111111111", "positions_angstrom": [[2.722, 0.945, 15.57], [8.64, 5.703, 7.688], [2.452, 9.889, 9.322], [5.654, 4.928, 6.878], [6.681, 10.021, 8.987], [6.058, 1.001, 9.297], [0.461, 4.109, 13.163], [2.302, 6.822, 11.272], [1.503, 4.763, 9.37], [6.353, 4.644, 8.324], [8.553, 8.902, 7.569], [0.673, 2.678, 12.354], [1.719, 0.686, 8.669], [9.314, 1.968, 10.672], [7.803, 6.168, 12.041], [9.244, 10.044, 11.678], [4.908, 0.8, 10.47], [0.15, 10.109, 12.344], [2.967, 1.622, 6.1], [2.766, 3.223, 5.788], [8.082, 9.222, 9.067], [2.188, 3.916, 8.157], [7.79, 7.783, 9.822], [0.307, 2.423, 10.792], [8.873, 7.211, 5.54], [7.969, 4.474, 8.534], [9.904, 9.843, 5.528], [2.728, 4.519, 6.742], [10.215, 5.155, 12.091], [0.227, 0.651, 6.07], [0.451, 7.987, 6.91], [4.494, 1.259, 5.606], [8.201, 3.525, 12.297], [9.152, 9.944, 10.04], [8.411, 4.677, 10.036], [2.546, 8.315, 9.5], [1.375, 1.413, 10.077], [5.924, 7.892, 11.631], [8.563, 2.838, 6.147], [6.291, 2.181, 12.387], [8.208, 5.837, 6.117], [7.071, 2.01, 10.02], [2.876, 1.287, 7.694], [5.787, 10.236, 12.797], [8.455, 3.114, 7.76], [5.592, 3.574, 6.012], [2.072, 6.91, 12.81], [9.53, 8.482, 6.356], [0.432, 0.506, 7.685], [6.58, 5.996, 6.07], [1.726, 0.815, 5.407], [1.259, 7.843, 10.432], [4.114, 5.325, 7.004], [0.811, 6.047, 8.696], [7.326, 1.817, 5.731], [7.492, 7.614, 11.398], [3.73, 1.361, 12.826], [5.124, 1.104, 12.101], [5.282, 8.68, 12.865], [1.43, 6.865, 7.444], [7.813, 2.071, 11.499], [1.761, 5.754, 6.293], [8.697, 4.903, 11.593], [0.413, 3.77, 9.933], [8.563, 4.352, 5.461], [2.42, 5.342, 10.579], [5.712, 1.647, 7.845], [3.584, 7.722, 10.605], [5.797, 2.002, 6.274], [8.424, 8.679, 12.234], [2.737, 7.598, 8.074], [9.898, 2.016, 5.766], [7.519, 2.593, 21.475], [8.993, 9.592, 22.859], [6.235, 0.912, 19.589], [8.994, 2.592, 22.86], [1.155, 7.842, 21.756], [6.209, 7.804, 19.647], [-0.212, 4.34, 23.227], [2.268, 6.092, 21.472], [2.583, 4.625, 15.887], [4.989, 6.094, 21.278], [7.847, 0.843, 23.288], [2.596, 4.342, 23.286], [7.517, 6.095, 21.476], [6.038, 2.606, 17.539], [-0.3, 2.419, 19.102], [2.8, 6.172, 14.571], [-0.212, 7.843, 23.23], [1.175, 9.64, 17.554], [4.988, 9.592, 21.278], [2.402, 0.916, 17.494], [0.42, 5.635, 17.456], [7.399, 7.721, 17.968], [-0.258, 2.591, 21.272], [5.037, 0.842, 23.235], [2.271, 2.592, 21.471], [7.848, 7.844, 23.288], [3.742, 2.591, 22.862], [6.103, 8.2, 14.197], [6.406, 0.844, 21.763], [2.595, 0.843, 23.285], [1.965, 4.502, 13.517], [9.176, 8.156, 18.648], [6.407, 4.343, 21.762], [0.964, 7.783, 19.608], [4.552, 6.148, 19.233], [4.909, 9.674, 19.098], [-0.261, 9.591, 21.273], [6.094, 4.374, 19.564], [-0.26, 6.093, 21.273], [7.849, 4.345, 23.287], [2.126, 4.296, 17.776], [6.404, 7.844, 21.765], [1.158, 4.341, 21.756], [0.984, 0.864, 19.655], [-0.317, 6.217, 19.14], [-0.005, 9.594, 19.145], [3.729, 8.042, 19.215], [3.739, 9.592, 22.863], [1.463, 7.308, 15.642], [3.539, 4.304, 19.433], [0.637, 4.303, 19.588], [4.711, 2.619, 19.151], [1.156, 0.843, 21.756], [8.993, 6.093, 22.859], [3.448, 2.7, 17.515], [5.037, 4.342, 23.232], [0.908, 2.473, 17.569], [3.74, 6.091, 22.862], [4.992, 2.592, 21.278], [5.895, 6.501, 15.406], [4.074, 7.477, 15.858], [7.811, 7.505, 15.988], [2.595, 7.842, 23.284], [8.321, 5.829, 18.48], [-0.212, 0.843, 23.227], [4.731, 5.486, 14.234], [8.552, 2.986, 18.069], [3.751, 8.801, 13.232], [7.116, 4.372, 17.755], [2.267, 9.593, 21.472], [7.516, 9.593, 21.475], [5.036, 7.842, 23.237], [3.688, 0.832, 19.227], [-0.664, 6.099, 15.619], [4.301, 9.931, 15.162], [3.222, 2.887, 14.529], [6.52, 9.591, 17.681], [7.196, 4.777, 15.759], [7.681, 0.942, 15.748], [2.54, 7.97, 17.276], [7.406, 1.051, 17.722], [9.975, 4.083, 14.442], [5.832, 6.196, 17.536], [2.269, 10.169, 12.095], [7.878, 9.59, 14.473], [8.243, 0.679, 12.365], [7.976, 2.966, 14.57], [9.125, 0.571, 18.705], [2.955, 6.148, 17.992], [3.768, 9.727, 17.315]]}, "run_times": ["melt and quench of 2 cells with the learned potential PET-MAD, 64 runs (162 atoms): 1,955 to 5,903 s each on 4 vCPUs (AMD EPYC, Intel Xeon).", "r²SCAN relaxation, 127 runs (162 atoms): 81 to 926 s each on 16 vCPUs (AMD EPYC, Intel Xeon).", "HSE06 single point, 4 runs (162 atoms): 489 to 983 s each on 16 vCPUs (AMD EPYC, Intel Xeon)."]}